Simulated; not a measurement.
{"formula": "WFeCo", "space_group": "Imma", "property": "optical response and colour of a metal", "method": {"name": "r²SCAN", "program": "dft", "known_error": "In our tests on 21 metals, its reflectance near 633 nm missed the measured one by 4 percentage points in the median, but by 19 to 28 in copper, TiN and AuAl₂, and in an earlier test by 38 in VN."}, "notes": ["The spectrum is that of independent particles, without local fields or spin–orbit coupling. The free electrons' damping isn't calculated, but taken as 0.1 eV. The transitions between bands are smeared by 0.1 eV, and their lifetimes, which would smooth peaks and dips, are left out.", "A reflectance is a flat surface's at normal incidence, and the colour is that of its mirror reflection in daylight. They and ε are means over polarisations. The film is free-standing and has that mean ε, and the sunlight is AM1.5G. The sphere is far smaller than the wavelength, and a value for a range is a mean over photon energy.", "These are the figures of the magnetic order that is given, and can change much with that order. The plasma energy and colour can be far off if the moments are false.", "The lowest plasmon is taken as the first energy at which ε₁ rises through zero with an ε₂ under 2, or under 5 if that zero is sharp. The strongest peak of energy loss can lie far higher. Over 8 eV ε₁ often grazes zero, so the plasmon can be many eV wide, and another zero could have counted. Its energy hasn't been tested against measurement.", "The remaining notes are on the crystal's structure and ground state.", "r²SCAN puts the magnetic metals Cr, Fe and Co too low in energy beside many of their compounds, so one that has been made can seem unstable, most of all where that element is among its competing phases.", "r²SCAN can give a metal moments that are too large, or that the real one lacks, and can choose the wrong order."], "structure": {"cell": {"a": 4.713, "b": 4.783, "c": 6.639}, "sites": [["W", "4e", 0, 0.25, 0.6243], ["Fe", "4c", 0.25, 0.25, 0.25], ["Co", "4a", 0, 0, 0]], "relaxed_in": "r²SCAN", "starting_structure": "a calculated one from the Alexandria database"}, "values": {"unscreened_plasma_energy_of_free_electrons_eV": 3.88, "least_unscreened_plasma_energy_over_polarisations_eV": 3.65, "polarisation_of_plasmon_and_onset": "none, as they are those of the mean ε", "lowest_plasmon_eV": 21.52, "interband_onset_eV": null, "reflectance_percent": {"450 nm": 56, "550 nm": 58, "633 nm": 56, "650 nm": 56}, "permittivity_at_633_nm": {"ε1": 3.3, "ε2": 26}, "interband_ε2": {"0.5 eV": 74, "0.75 eV": 68, "1 eV": 52, "1.25 eV": 40, "1.5 eV": 36, "2 eV": 26, "3 eV": 23, "5 eV": 11}, "colour_CIELAB": {"L*": 80, "a*": -1, "b*": 1, "C*": 2}, "sunlight_absorbed_by_an_opaque_piece_percent": 38, "daylight_through_a_10_nm_film_percent": 16, "width_of_hyperbolic_range_eV": 0.0, "absorption_of_a_small_sphere_in_water_um2_per_um3": {"400 to 700 nm": 10, "700 to 1350 nm": 3.8}, "mean_interband_ε2_from_800_to_2500_nm": 54}, "ground_state": {"method": "r²SCAN", "program": "dft", "energy_above_hull_meV_per_atom": 254, "magnetic_order": "ferromagnetic"}, "notes_on_the_results": {"notes": ["The free electrons' plasma energy is 3.88 eV (4.0 along a, 4.0 along b and 3.7 along c). The mean ε₁ first rises through zero at 1.81 eV, but with an ε₂ of 26 that is too damped to count as a plasmon. The lowest zero that is sharp, or has little loss, is the plasmon at 21.52 eV.", "The mean ε₂ of the transitions between bands is already over 1 at 0.3 eV, the lowest energy that is looked at, so no onset is given. A clear window, in which it stays under 1 just above the plasmon, is looked for only where the plasmon lies under 5 eV.", "At 633 nm, depending on the polarisation, it reflects 56% along a, 55% along b and 57% along c, a contrast of 3 points by the unrounded values.", "The absorption of a small sphere of it in water has no strong, clear peak between 0.5 and 5 eV, but rises to 46 μm² per μm³ by 5 eV. The sphere's plasmon needs ε₁ near −3.5 and a small ε₂.", "From 1.22 eV to 1.89 eV, ε₁ is negative for one polarisation and positive for another, and that is the widest of several such stretches. But to count as hyperbolic it has to be larger in size than ε₂ in both, and no such range is 0.05 eV wide. Within that stretch it comes nearest at 1.80 eV, where ε is −3.7 + 25i along a, 3.5 + 25i along b and −0.82 + 29i along c."]}, "run_times": {"this_property": ["r²SCAN single point with independent-particle optics (6 atoms, 1,152 k-points, 576-point k-mesh for the optics, 108 bands, k·p interpolation between the k-points, spin-polarised): 3.3 min on 4 vCPUs (AMD EPYC)."]}}